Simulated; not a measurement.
{"material": "amorphous SiO₂/largely crystalline HfO₂ with an oxide layer of 75% Sc and 25% Ge", "family": "dipole layers between amorphous silica and largely crystalline hafnia", "design": {"dopant": "Ge", "codopant": "Sc", "share": 75}, "added_cations_1e14_per_cm2": {"Ge": 1.81, "Sc": 5.44}, "method": "Learned potentials made this structure. NEP89 quenched the two films, and PET-MAD relaxed them, and then, with every mass set to 25 u, melted the middle of the stack at 5000 K, held it at 3200 K for 4.5 ps, cooled it to 1400 K in 9 ps and then to 100 K, and relaxed it. r²SCAN at 500 eV (PAW, Γ point, dipole correction) then relaxed it for up to 12 steps, towards 0.12 eV/Å. Atoms tagged 0 stayed where the potentials put them, and those tagged 2 moved as one body. The undoped stacks' and crystalline oxides' values were calculated beforehand in the DFT code, with the same PAW files. A threshold shift is the vacuum step of a blank, which is the same stack with a layer of HfO₂, less this stack's.", "check_against_measurements": "This method missed its check: for six elements, differences between mean shifts were 0.32 V off, where 0.25 was allowed and predicting no change gives 0.44. That supports a large change's direction, and not its size. The other quantities are unchecked. No measured shift was compared for Ge. Measured with Sc alone, in other stacks: −0.05 V for a whole film of its oxide, with fixed charge taken out (Adachi et al., ECS Transactions 11(4), 157, 2007).", "limits": "There is no silicon channel, gate metal or fixed charge, and the layer was put at the interface by hand. The potentials have no explicit long-range electrostatics. PET-MAD's energies favour large dipoles more than r²SCAN's do, so it probably exaggerates differences between layers. The slab's free faces can set its gap. The melt's height is fixed by an assumed volume for each oxide, which the added thickness mostly repeats.", "note": "This is one small glass. Its step scatters from glass to glass by 0.6 to 1.2 V, depending on the layer, so only the mean of many is a prediction. A state's shares are as the DFT code divides it among the atoms, and another division would give other shares.", "zero_of_the_shifts": "The blank only adds HfO₂ to HfO₂, which should shift nothing, yet its vacuum step lies 0.26 ± 0.05 V from that of the stack with no layer, for an unknown cause. So the zero of these shifts is unsure by about that much, and those from the blank were mostly more negative than the measured ones. This layer's mean shift is negative from the blank and positive from the stack with no layer, so the calculation doesn't show which way it moves a threshold.", "threshold_shift_of_all_cells_V": {"mean": -0.05, "standard_error": 0.074, "cells": 128, "mean_from_the_stack_with_no_layer": 0.215}, "r2SCAN": {"vacuum_step_hafnia_less_silica_eV": -1.791, "slab_gap_eV": 3.938, "highest_filled_state_shares": {"Si": 0.01, "O": 0.92, "Hf": 0.01, "Sc": 0.05, "Ge": 0.0}, "lowest_empty_state_shares": {"Si": 0.0, "O": 0.39, "Hf": 0.61, "Sc": 0.0, "Ge": 0.0}, "threshold_shift_V": -0.23, "largest_force_left_eV_per_angstrom": 0.094, "dopants": {"Ge": {"effective_coordination_number": 3.98, "oxygen_bond_angstrom": 1.752, "share_of_its_oxygens_on_Si": 0.12, "share_of_its_oxygens_on_Hf": 0.88}, "Sc": {"effective_coordination_number": 4.51, "oxygen_bond_angstrom": 2.059, "share_of_its_oxygens_on_Si": 0.39, "share_of_its_oxygens_on_Hf": 0.61}}, "Si_O_Si_bridges": 43, "oxygens_on_one_Si": 10, "O_O_bonds": 0}, "structure_from_the_learned_potentials": {"cell_angstrom": [10.5, 10.5, 29.0], "elements": "Si O O Si O O Si O O O O O O O O O O O Si Si O Si O O O O Si Si O O Si O O Si Si O Si O Si Si O O O O Si Si O O O O O O O Si Si O O O Si Si Si O O Si O O O Si O O O Si O Hf Hf O Hf O O O Hf O O Hf O O O O O O Hf Hf Hf O O O O Hf O Hf Hf O O Hf Hf O O Hf O Hf Hf O Hf O Hf O Hf O O O O O Hf O O Hf O O O Hf O O O O O O O O O O O Hf O Hf O O Sc O O Sc Ge O O Sc O O O Sc Sc O O Ge O O Sc", "tags": "110110010111001001101111011001000100010100000111100100100011011010001010111222122112212221121211222211121221122221121111221122121121211221221112111111111111111111111", "positions_angstrom": [[5.488, 9.598, 11.092], [3.707, 6.681, 9.947], [6.627, 9.704, 5.562], [9.689, 0.692, 11.263], [7.502, 5.137, 13.01], [6.718, 4.893, 7.756], [4.509, 2.993, 8.469], [5.888, 2.911, 9.294], [7.6, 8.615, 7.854], [8.277, 1.042, 11.968], [6.396, 7.033, 9.698], [9.573, 10.382, 9.861], [5.556, 5.339, 5.419], [1.045, 4.351, 6.08], [4.256, 9.915, 10.074], [8.348, 3.036, 8.42], [1.243, 9.675, 5.693], [7.55, 4.573, 10.394], [1.078, 8.85, 12.056], [0.204, 8.68, 6.47], [5.102, 8.11, 11.707], [0.753, 5.495, 12.452], [0.236, 8.735, 17.693], [1.045, 8.655, 10.448], [4.457, 6.346, 7.539], [10.2, 5.247, 13.659], [5.146, 6.784, 10.722], [7.862, 9.688, 6.639], [9.864, 2.401, 6.382], [2.204, 5.006, 13.106], [4.021, 10.445, 8.579], [7.293, 3.114, 5.971], [2.915, 6.08, 5.446], [0.923, 3.197, 10.209], [3.371, 5.82, 8.601], [4.822, 3.277, 6.89], [7.117, 3.914, 9.0], [10.34, 2.117, 10.821], [1.555, 5.878, 6.335], [6.72, 4.492, 11.808], [3.652, 4.265, 9.019], [3.831, 10.454, 5.458], [1.917, 5.953, 7.917], [3.85, 1.557, 8.668], [6.113, 4.17, 6.417], [5.022, 5.058, 16.069], [6.878, 9.468, 10.27], [0.968, 7.2, 12.505], [5.725, 0.285, 12.159], [1.891, 1.73, 6.311], [5.171, 9.845, 7.597], [2.274, 2.771, 11.008], [8.015, 0.734, 7.128], [0.844, 2.901, 6.816], [6.832, 1.452, 12.577], [9.223, 9.119, 5.961], [2.683, 10.059, 7.743], [0.941, 3.118, 8.429], [10.221, 8.926, 9.554], [7.466, 8.221, 9.406], [2.395, 0.167, 6.257], [2.416, 9.214, 12.883], [1.49, 7.026, 15.462], [8.362, 2.306, 6.949], [10.488, 10.096, 12.245], [4.749, 7.971, 5.54], [0.517, 7.113, 6.078], [4.431, 6.442, 5.924], [9.003, 7.864, 9.846], [0.293, 8.938, 8.077], [0.541, 4.7, 10.989], [5.069, 9.499, 5.998], [2.343, 0.016, 19.162], [8.919, 0.45, 18.224], [2.978, 0.034, 14.575], [3.721, 9.06, 21.762], [4.838, 7.311, 22.05], [6.203, 0.308, 23.523], [2.319, 7.367, 19.478], [3.72, 5.565, 21.762], [4.836, 0.31, 22.048], [2.651, 4.97, 18.318], [2.888, 2.328, 18.453], [7.502, 9.054, 23.151], [3.721, 2.062, 21.76], [10.217, 7.312, 19.89], [8.971, 5.557, 21.762], [6.248, 2.054, 21.564], [8.646, 0.304, 23.573], [9.2, 0.598, 16.247], [8.952, 7.184, 18.215], [2.253, 9.058, 23.155], [1.223, 5.704, 19.452], [3.397, 3.812, 23.574], [7.482, 7.324, 19.632], [9.446, 7.181, 15.99], [8.646, 3.803, 23.572], [4.836, 3.813, 22.048], [8.651, 7.306, 23.579], [7.498, 2.054, 23.149], [3.994, 0.385, 17.835], [2.325, 0.639, 16.463], [4.66, 0.302, 15.795], [2.25, 2.06, 23.15], [0.486, 1.287, 15.819], [0.954, 3.811, 23.524], [8.973, 9.054, 21.761], [1.214, 8.915, 19.488], [6.25, 4.188, 15.448], [10.09, 7.306, 22.054], [10.086, 3.806, 22.049], [1.002, 9.049, 21.571], [7.501, 5.555, 23.151], [4.944, 0.415, 19.81], [6.393, 9.028, 19.411], [3.402, 7.313, 23.581], [1.204, 1.81, 19.492], [5.061, 9.113, 17.835], [1.417, 1.573, 14.01], [3.731, 8.648, 14.962], [6.249, 9.052, 21.567], [6.209, 7.306, 23.524], [6.296, 2.005, 19.417], [5.441, 3.842, 19.867], [6.204, 3.809, 23.522], [2.25, 5.561, 23.154], [1.31, 3.488, 16.146], [0.998, 2.054, 21.566], [10.312, 0.243, 19.861], [5.45, 2.105, 15.388], [6.249, 5.556, 21.566], [5.356, 5.402, 11.538], [0.999, 5.554, 21.568], [8.053, 2.356, 18.467], [9.104, 4.295, 16.016], [3.397, 0.312, 23.573], [8.97, 2.053, 21.758], [8.062, 9.058, 17.996], [0.959, 7.305, 23.529], [0.955, 0.31, 23.524], [4.052, 3.698, 16.24], [6.12, 5.744, 19.37], [5.062, 7.342, 19.979], [10.087, 0.305, 22.049], [0.013, 5.677, 17.856], [6.876, 1.529, 14.188], [2.528, 2.926, 12.953], [7.931, 5.323, 18.387], [5.481, 1.801, 17.561], [5.172, 7.82, 16.16], [0.331, 8.295, 15.956], [0.783, 9.731, 15.091], [0.207, 3.738, 19.809], [9.277, 3.895, 17.964], [0.1, 1.889, 17.858], [6.328, 2.917, 12.057], [6.763, 7.043, 15.505], [2.851, 7.16, 13.998], [0.273, 5.268, 15.612], [4.214, 6.107, 15.139], [7.445, 0.284, 19.68], [2.643, 3.612, 17.283], [3.985, 1.906, 13.962], [5.265, 5.87, 17.464], [7.847, 5.531, 14.863]]}, "structure_after_r2SCAN": {"cell_angstrom": [10.5, 10.5, 29.0], "elements": "Si O O Si O O Si O O O O O O O O O O O Si Si O Si O O O O Si Si O O Si O O Si Si O Si O Si Si O O O O Si Si O O O O O O O Si Si O O O Si Si Si O O Si O O O Si O O O Si O Hf Hf O Hf O O O Hf O O Hf O O O O O O Hf Hf Hf O O O O Hf O Hf Hf O O Hf Hf O O Hf O Hf Hf O Hf O Hf O Hf O O O O O Hf O O Hf O O O Hf O O O O O O O O O O O Hf O Hf O O Sc O O Sc Ge O O Sc O O O Sc Sc O O Ge O O Sc", "tags": "110110010111001001101111011001000100010100000111100100100011011010001010111222122112212221121211222211121221122221121111221122121121211221221112111111111111111111111", "positions_angstrom": [[5.478, 9.59, 11.07], [3.672, 6.715, 9.931], [6.627, 9.704, 5.562], [9.672, 0.725, 11.167], [7.414, 5.317, 12.885], [6.718, 4.893, 7.756], [4.509, 2.993, 8.469], [5.887, 2.915, 9.297], [7.6, 8.615, 7.854], [8.258, 1.078, 11.851], [6.375, 7.033, 9.67], [9.539, 10.409, 9.773], [5.556, 5.339, 5.419], [1.045, 4.351, 6.08], [4.239, 9.897, 10.066], [8.348, 3.036, 8.42], [1.243, 9.675, 5.693], [7.562, 4.596, 10.371], [1.05, 8.888, 11.961], [0.204, 8.68, 6.47], [5.103, 8.1, 11.696], [0.702, 5.54, 12.296], [0.146, 8.705, 17.372], [1.031, 8.681, 10.369], [4.457, 6.346, 7.539], [10.108, 5.251, 13.441], [5.121, 6.79, 10.687], [7.862, 9.688, 6.639], [9.864, 2.401, 6.382], [2.13, 5.059, 12.999], [4.021, 10.445, 8.579], [7.293, 3.114, 5.971], [2.915, 6.08, 5.446], [0.915, 3.221, 10.143], [3.371, 5.82, 8.601], [4.822, 3.277, 6.89], [7.117, 3.914, 9.0], [10.335, 2.146, 10.761], [1.555, 5.878, 6.335], [6.68, 4.532, 11.747], [3.652, 4.265, 9.019], [3.831, 10.454, 5.458], [1.917, 5.953, 7.917], [3.85, 1.557, 8.668], [6.113, 4.17, 6.417], [5.026, 5.064, 15.782], [6.865, 9.464, 10.253], [0.921, 7.243, 12.405], [5.717, 0.302, 12.104], [1.891, 1.73, 6.311], [5.171, 9.845, 7.597], [2.269, 2.814, 10.932], [8.015, 0.734, 7.128], [0.844, 2.901, 6.816], [6.834, 1.468, 12.494], [9.223, 9.119, 5.961], [2.683, 10.059, 7.743], [0.941, 3.118, 8.429], [10.183, 8.942, 9.526], [7.453, 8.217, 9.399], [2.395, 0.167, 6.257], [2.448, 9.238, 12.673], [1.504, 6.978, 15.263], [8.362, 2.306, 6.949], [10.448, 10.114, 12.145], [4.749, 7.971, 5.54], [0.517, 7.113, 6.078], [4.431, 6.442, 5.924], [8.985, 7.872, 9.86], [0.293, 8.938, 8.077], [0.534, 4.743, 10.841], [5.069, 9.499, 5.998], [2.27, -0.03, 18.854], [8.856, 0.398, 17.9], [3.0, 0.026, 14.321], [3.66, 9.016, 21.43], [4.778, 7.268, 21.719], [6.142, 0.265, 23.191], [2.234, 7.335, 19.124], [3.659, 5.522, 21.431], [4.775, 0.267, 21.716], [2.573, 4.917, 18.017], [2.836, 2.284, 18.137], [7.441, 9.01, 22.82], [3.66, 2.019, 21.429], [10.133, 7.272, 19.554], [8.91, 5.514, 21.431], [6.187, 2.011, 21.233], [8.585, 0.261, 23.242], [9.153, 0.506, 15.936], [8.854, 7.139, 17.857], [2.192, 9.015, 22.824], [1.144, 5.672, 19.123], [3.336, 3.769, 23.243], [7.422, 7.269, 19.304], [9.427, 7.114, 15.649], [8.585, 3.759, 23.24], [4.775, 3.77, 21.717], [8.59, 7.263, 23.248], [7.438, 2.01, 22.817], [3.929, 0.345, 17.552], [2.265, 0.561, 16.184], [4.651, 0.287, 15.546], [2.19, 2.017, 22.819], [0.434, 1.21, 15.511], [0.894, 3.767, 23.193], [8.912, 9.01, 21.43], [1.128, 8.872, 19.162], [6.272, 4.184, 15.245], [10.029, 7.262, 21.722], [10.025, 3.762, 21.717], [0.941, 9.006, 21.24], [7.44, 5.512, 22.82], [4.883, 0.386, 19.507], [6.342, 8.979, 19.102], [3.342, 7.269, 23.25], [1.142, 1.76, 19.157], [4.995, 9.083, 17.562], [1.411, 1.526, 13.747], [3.693, 8.631, 14.768], [6.188, 9.009, 21.236], [6.148, 7.263, 23.193], [6.252, 1.963, 19.111], [5.388, 3.795, 19.556], [6.144, 3.766, 23.191], [2.19, 5.518, 22.823], [1.325, 3.418, 15.814], [0.937, 2.011, 21.235], [10.244, 0.205, 19.536], [5.432, 2.117, 15.191], [6.188, 5.512, 21.235], [5.284, 5.368, 11.436], [0.938, 5.511, 21.237], [7.99, 2.297, 18.131], [9.142, 4.201, 15.724], [3.336, 0.268, 23.241], [8.909, 2.01, 21.427], [7.985, 9.016, 17.682], [0.898, 7.262, 23.198], [0.894, 0.267, 23.192], [4.019, 3.723, 15.918], [6.06, 5.693, 19.048], [5.005, 7.296, 19.657], [10.026, 0.261, 21.718], [-0.052, 5.636, 17.527], [6.915, 1.506, 14.097], [2.517, 2.966, 12.856], [7.853, 5.264, 18.04], [5.393, 1.806, 17.298], [5.151, 7.812, 15.935], [0.305, 8.231, 15.651], [0.749, 9.658, 14.778], [0.134, 3.695, 19.482], [9.225, 3.835, 17.659], [0.048, 1.849, 17.525], [6.336, 2.96, 12.046], [6.81, 7.002, 15.512], [2.858, 7.158, 13.764], [0.315, 5.202, 15.346], [4.291, 6.106, 14.79], [7.39, 0.238, 19.369], [2.628, 3.574, 16.974], [3.99, 1.908, 13.748], [5.134, 5.85, 17.202], [7.908, 5.56, 14.716]]}, "run_times": ["melt and quench of 2 cells with the learned potential PET-MAD, 64 runs (165 atoms): 1,991 to 5,880 s each on 4 vCPUs (AMD EPYC, Intel Xeon).", "r²SCAN relaxation, 128 runs (165 atoms): 129 to 1,307 s each on 16 vCPUs (AMD EPYC, Intel Xeon).", "HSE06 single point, 4 runs (165 atoms): 437 to 1,139 s each on 16 vCPUs (AMD EPYC, Intel Xeon)."]}